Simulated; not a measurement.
{"formula": "La3Pt4In2Ge2", "space_group": "P-3m1", "property": "relaxed structure and formation energy", "method": {"name": "r²SCAN", "program": "our DFT code", "known_error": "On alloys and other crystals with few anions or none in our tests, it missed measured formation enthalpies by 0.05 eV per atom and volumes by 1.5% on average. Its competing phases and elements may have used any of our builds. Put on one zero, their energies agreed within 0.13 meV per atom in nine of ten, but about one magnetic run in fifty ended in another state."}, "notes": ["A learned potential took the relaxation's first steps, and DFT finished it. No distortion of lower symmetry was looked for, except any that an order of spins or orbitals brings, so the crystal may be unstable against one.", "The values with spin–orbit coupling rest on a further run, with no atom moved. All the others leave it out. In our tests on six compounds, our DFT code and VASP differed by 0.01 eV per atom on average in the coupling's effect on the formation energy.", "The hull is built from a list of measured and predicted phases of these elements, in the same method. Most of those were relaxed by a learned potential and then loosely by DFT, which in a few left the potential's cell as it was.", "In our tests the cohesive energies of 22 transition metals missed by 0.4 eV per atom on average, and a compound carries its elements' errors in proportion.", "The states at the Fermi level are averaged over about 0.1 eV.", "A label such as La1 counts that element's sites, in the structure's order.", "The formation energy is relative to double hcp La, fcc Pt, tetragonal In and diamond Ge.", "Our list of phases has no other structure of this formula, so none was compared."], "values": {"formation_energy_eV_per_atom": -1.043, "energy_above_hull_meV_per_atom": 41, "cohesive_energy_eV_per_atom": 5.32, "band_gap_eV": 0.0, "states_at_fermi_level_per_eV_per_atom": 0.41, "unenhanced_sommerfeld_coefficient_mJ_per_K2_per_mol_of_atoms": 0.98, "density_g_per_cm3": 10.22, "volume_Å3_per_atom": 23.21, "magnetic_order": "none", "formation_energy_with_spin_orbit_eV_per_atom": -1.021, "band_gap_with_spin_orbit_eV": 0.0, "states_at_fermi_level_with_spin_orbit_per_eV_per_atom": 0.43, "dimensions_of_bonding": 3, "is_polar": false, "nearest_neighbours_Å": {"Pt–Ge": 2.59, "Pt–In": 2.75, "La–Pt": 3.02}, "neighbours": {"La1": "6 Pt at 3.22 Å, 6 Ge at 3.35 Å and 2 La at 3.94 Å", "La2": "6 Pt (3 at 3.02 and 3 at 3.27 Å), 3 Ge at 3.15 Å, 3 In at 3.61 Å and 1 La at 3.94 Å", "Pt1": "3 Ge at 2.59 Å and 6 La (3 at 3.22 and 3 at 3.27 Å)", "Pt2": "4 In (3 at 2.75 and 1 at 2.76 Å), 3 La at 3.02 Å and 1 Ge at 3.37 Å", "In": "4 Pt (3 at 2.75 and 1 at 2.76 Å), 3 In at 3.15 Å and 3 La at 3.61 Å", "Ge": "4 Pt (3 at 2.59 and 1 at 3.37 Å) and 6 La (3 at 3.15 and 3 at 3.35 Å)"}, "lowest_mixture_of_other_formulas": [{"formula": "LaPtGe", "space_group": "I4_1md", "share_of_atoms": 0.545, "formation_energy_eV_per_atom": -1.206, "structure_is_from": "the Materials Project"}, {"formula": "LaPt2In2", "space_group": "P2_1/m", "share_of_atoms": 0.455, "formation_energy_eV_per_atom": -0.937, "structure_is_by_analogy": true}], "energy_above_that_mixture_meV_per_atom": 41}, "structure": {"cell": {"a": 4.474, "c": 14.733}, "sites": [["La", "1a", 0, 0, 0], ["La", "2c", 0, 0, 0.2674], ["Pt", "2d", "1/3", "2/3", 0.1308], ["Pt", "2d", "1/3", "2/3", 0.6258], ["In", "2d", "1/3", "2/3", 0.4386], ["Ge", "2d", "1/3", "2/3", 0.8548]], "relaxed_in": "r²SCAN", "before_relaxation": {"source": "a calculated one from the Alexandria database", "space_group": "P-3m1", "cell": {"a": 4.518, "c": 14.57}, "sites": [["La", "1a", 0, 0, 0], ["La", "2c", 0, 0, 0.2663], ["Pt", "2d", "1/3", "2/3", 0.1304], ["Pt", "2d", "1/3", "2/3", 0.6302], ["In", "2d", "1/3", "2/3", 0.4383], ["Ge", "2d", "1/3", "2/3", 0.8547]]}}, "notes_on_the_results": {"notes": ["No lower state came from starting with parallel spins."]}, "run_times": {"relaxation_and_ground_state": ["The learned potential PET-MAD, first guess at the structure, which DFT may not use (11 atoms): 15 s on 4 vCPUs (AMD EPYC).", "Our DFT code, r²SCAN single point, 5 runs (11 atoms): from 16 s (144 k-points, light settings) to 42 s (450 k-points) on 4 vCPUs (Intel Xeon), summing to 2.1 min.", "Our DFT code, r²SCAN relaxation (11 atoms, 225 k-points, 6 steps): 12 s on 16 vCPUs (Intel Xeon).", "Our DFT code, r²SCAN single point with band energies (11 atoms, 225 k-points, bands at 115 k-points): 21 s on 16 vCPUs (Intel Xeon).", "Our DFT code, r²SCAN single point with density of states (11 atoms, 98 k-points, 784-point k-mesh for the density of states): 13 s on 16 vCPUs (Intel Xeon).", "Our DFT code, r²SCAN+SOC single point with density of states (11 atoms, 98 k-points, 784-point k-mesh for the density of states): 56 s on 16 vCPUs (Intel Xeon).", "Together these used 37 vCPU-minutes."]}}